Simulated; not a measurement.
{"material": "amorphous SiO₂/largely crystalline HfO₂ with an oxide layer of 75% Al and 25% Ag", "family": "dipole layers between amorphous silica and largely crystalline hafnia", "design": {"dopant": "Al", "codopant": "Ag", "share": 25}, "added_cations_1e14_per_cm2": {"Ag": 1.81, "Al": 5.44}, "method": "Learned potentials made this structure. NEP89 quenched the two films, and PET-MAD relaxed them, and then, with every mass set to 25 u, melted the middle of the stack at 5000 K, held it at 3200 K for 4.5 ps, cooled it to 1400 K in 9 ps and then to 100 K, and relaxed it. r²SCAN at 500 eV (PAW, Γ point, dipole correction) then relaxed it for up to 12 steps, towards 0.12 eV/Å. Atoms tagged 0 stayed where the potentials put them, and those tagged 2 moved as one body. The undoped stacks' and crystalline oxides' values were calculated beforehand in the DFT code, with the same PAW files. A threshold shift is the vacuum step of a blank, which is the same stack with a layer of HfO₂, less this stack's.", "check_against_measurements": "This method missed its check: for six elements, differences between mean shifts were 0.32 V off, where 0.25 was allowed and predicting no change gives 0.44. That supports a large change's direction, and not its size. The other quantities are unchecked. No measured shift was compared for Ag. Measured with Al alone, in other stacks: +40 mV for each 10¹⁴/cm² (Suarez-Segovia et al., IEEE Electron Device Letters), and +0.12 V for 0.56 nm of its oxide (Zheng et al., IEEE Transactions on Electron Devices, 2022).", "limits": "There is no silicon channel, gate metal or fixed charge, and the layer was put at the interface by hand. The potentials have no explicit long-range electrostatics. PET-MAD's energies favour large dipoles more than r²SCAN's do, so it probably exaggerates differences between layers. The slab's free faces can set its gap. The melt's height is fixed by an assumed volume for each oxide, which the added thickness mostly repeats.", "note": "This is one small glass. Its step scatters from glass to glass by 0.6 to 1.2 V, depending on the layer, so only the mean of many is a prediction. A state's shares are as the DFT code divides it among the atoms, and another division would give other shares.", "zero_of_the_shifts": "The blank only adds HfO₂ to HfO₂, which should shift nothing, yet its vacuum step lies 0.26 ± 0.05 V from that of the stack with no layer, for an unknown cause. So the zero of these shifts is unsure by about that much, and those from the blank were mostly more negative than the measured ones.", "threshold_shift_of_all_cells_V": {"mean": -0.353, "standard_error": 0.078, "cells": 125, "mean_from_the_stack_with_no_layer": -0.095}, "r2SCAN": {"vacuum_step_hafnia_less_silica_eV": -1.018, "slab_gap_eV": 3.303, "highest_filled_state_shares": {"O": 0.36, "Si": 0.02, "Hf": 0.0, "Ag": 0.62, "Al": 0.0}, "lowest_empty_state_shares": {"O": 0.55, "Si": 0.13, "Hf": 0.02, "Ag": 0.3, "Al": 0.01}, "threshold_shift_V": -0.985, "largest_force_left_eV_per_angstrom": 0.112, "dopants": {"Ag": {"effective_coordination_number": 3.24, "oxygen_bond_angstrom": 2.272, "share_of_its_oxygens_on_Si": 1.0, "share_of_its_oxygens_on_Hf": 0.29}, "Al": {"effective_coordination_number": 4.42, "oxygen_bond_angstrom": 1.819, "share_of_its_oxygens_on_Si": 0.39, "share_of_its_oxygens_on_Hf": 0.78}}, "Si_O_Si_bridges": 41, "oxygens_on_one_Si": 14, "O_O_bonds": 0}, "structure_from_the_learned_potentials": {"cell_angstrom": [10.5, 10.5, 29.0], "elements": "O O Si O Si Si Si O O O O Si O O O O O O O Si O Si O Si O Si Si O O Si O Si O O O O O Si O O Si O Si Si O O Si O O O O Si Si O O O Si O Si O O O O O O O O Si O Si Si O Hf O O Hf O Hf O O Hf O Hf O O O O O Hf Hf O O Hf O O O O Hf O O Hf O O O O O O O Hf Hf O O O O Hf O Hf O Hf Hf O O Hf Hf Hf O O Hf O O Hf O Hf O O O O Hf O Hf O O O O Ag Al O O Al O Al O Al O O Ag Al O O O Al O", "tags": "011100011011011010010101011011011011110001000101111110110001100010011101221111111222212112211211212112111122122121222221122211212222211122112121111111111111111111", "positions_angstrom": [[1.367, 3.552, 9.216], [1.236, 4.986, 11.37], [6.985, 4.73, 9.728], [4.258, 4.897, 12.631], [2.68, 0.043, 7.421], [1.785, 3.06, 7.72], [7.221, 2.867, 6.105], [4.507, 9.777, 13.197], [8.941, 9.047, 11.13], [1.906, 1.447, 7.653], [6.414, 9.548, 11.517], [5.063, 8.817, 12.034], [5.672, 4.278, 8.808], [9.605, 10.319, 13.804], [5.314, 7.331, 12.544], [3.459, 10.0, 8.767], [3.179, 2.967, 14.306], [0.466, 3.497, 6.794], [2.461, 7.602, 8.746], [10.321, 1.283, 16.554], [6.526, 1.433, 5.703], [0.465, 6.0, 12.386], [8.234, 2.994, 7.457], [7.729, 10.015, 10.698], [9.153, 5.465, 6.727], [5.639, 5.765, 12.426], [8.651, 2.543, 11.327], [6.089, 9.77, 6.937], [8.234, 1.023, 10.933], [6.674, 5.088, 15.167], [8.081, 5.749, 9.045], [0.03, 8.823, 11.024], [10.312, 2.716, 11.25], [5.876, 3.805, 6.318], [1.801, 0.481, 14.156], [0.293, 7.296, 11.403], [6.292, 5.479, 10.984], [1.238, 3.484, 10.858], [10.291, 7.312, 8.04], [7.688, 7.738, 7.515], [4.943, 3.433, 7.628], [10.37, 9.21, 18.103], [8.811, 6.591, 7.848], [9.366, 3.856, 6.574], [3.839, 0.305, 6.273], [3.88, 8.66, 10.899], [5.399, 0.698, 6.67], [2.652, 2.878, 11.641], [6.534, 3.466, 15.014], [6.723, 5.51, 13.597], [0.858, 8.608, 14.665], [1.747, 7.244, 14.86], [6.648, 2.469, 13.691], [5.242, 8.067, 8.727], [7.886, 3.507, 10.283], [8.92, 0.459, 16.262], [3.756, 8.474, 9.299], [8.5, 3.417, 5.185], [6.584, 8.789, 8.105], [5.259, 2.555, 12.773], [9.662, 5.413, 13.041], [1.533, 9.385, 7.124], [3.312, 3.668, 7.418], [7.314, 9.8, 9.154], [6.774, 0.951, 14.229], [0.505, 9.265, 9.517], [5.182, 1.82, 7.86], [0.655, 9.94, 13.711], [7.99, 2.8, 12.81], [3.795, 3.35, 12.861], [1.046, 8.33, 8.303], [0.915, 9.698, 12.095], [8.373, 9.59, 22.281], [4.875, 0.525, 23.808], [6.534, 6.52, 18.243], [2.618, 1.564, 15.658], [1.441, 6.811, 19.549], [7.011, 7.677, 16.446], [8.474, 9.366, 20.16], [4.994, 9.311, 19.912], [10.123, 2.8, 19.706], [10.12, 5.458, 21.999], [1.368, 4.339, 22.285], [3.123, 0.202, 21.996], [3.121, 5.449, 21.99], [6.736, 9.116, 14.966], [10.123, 0.207, 21.988], [7.876, 5.62, 16.148], [1.294, 5.313, 18.184], [6.623, 6.925, 23.381], [1.371, 0.524, 23.809], [1.585, 6.343, 13.553], [4.654, 0.056, 17.99], [1.368, 2.966, 23.759], [5.15, 8.524, 17.032], [5.505, 6.1, 15.799], [4.868, 2.967, 23.763], [8.27, 5.293, 18.505], [3.12, 2.923, 21.803], [8.276, 1.567, 19.95], [6.445, 2.526, 19.672], [8.37, 5.778, 23.815], [7.472, 8.861, 18.004], [1.318, 4.066, 20.094], [4.364, 0.408, 15.8], [10.071, 4.228, 18.165], [10.121, 8.181, 21.802], [6.622, 8.179, 21.798], [6.663, 7.964, 19.734], [10.122, 6.928, 23.387], [4.872, 5.776, 23.804], [4.95, 6.778, 20.128], [10.123, 2.931, 21.801], [8.447, 4.083, 20.146], [3.123, 6.922, 23.378], [3.122, 8.175, 21.794], [10.123, 1.674, 23.383], [6.624, 0.206, 21.991], [6.623, 1.672, 23.386], [3.011, 2.706, 19.448], [3.65, 6.351, 18.038], [8.373, 0.524, 23.809], [1.372, 9.589, 22.28], [3.122, 1.672, 23.387], [10.105, 7.924, 19.749], [3.326, 1.556, 17.665], [8.371, 8.219, 23.754], [3.255, 7.907, 19.689], [4.871, 8.217, 23.752], [8.374, 2.966, 23.756], [4.871, 4.334, 22.284], [6.623, 5.454, 21.993], [8.372, 4.341, 22.286], [2.925, 9.39, 18.302], [2.602, 3.934, 17.873], [8.356, 6.743, 20.025], [1.374, 8.218, 23.753], [4.873, 9.588, 22.28], [6.494, 4.092, 18.382], [8.357, 0.158, 18.472], [1.374, 5.777, 23.81], [9.796, 1.638, 18.052], [6.617, 2.927, 21.805], [1.292, 9.285, 20.196], [2.944, 0.551, 11.861], [5.459, 10.293, 14.581], [3.26, 7.526, 15.188], [1.17, 0.388, 16.83], [10.252, 7.916, 16.752], [4.703, 1.496, 19.701], [4.217, 7.117, 16.529], [1.061, 6.721, 16.3], [8.365, 9.901, 14.936], [9.751, 6.749, 18.006], [1.354, 1.433, 19.542], [10.203, 3.962, 14.437], [5.128, 5.423, 18.916], [4.667, 4.081, 20.058], [8.886, 8.312, 15.763], [6.564, 0.956, 18.099], [1.388, 10.304, 18.632], [0.488, 2.446, 15.685]]}, "structure_after_r2SCAN": {"cell_angstrom": [10.5, 10.5, 29.0], "elements": "O O Si O Si Si Si O O O O Si O O O O O O O Si O Si O Si O Si Si O O Si O Si O O O O O Si O O Si O Si Si O O Si O O O O Si Si O O O Si O Si O O O O O O O O Si O Si Si O Hf O O Hf O Hf O O Hf O Hf O O O O O Hf Hf O O Hf O O O O Hf O O Hf O O O O O O O Hf Hf O O O O Hf O Hf O Hf Hf O O Hf Hf Hf O O Hf O O Hf O Hf O O O O Hf O Hf O O O O Ag Al O O Al O Al O Al O O Ag Al O O O Al O", "tags": "011100011011011010010101011011011011110001000101111110110001100010011101221111111222212112211211212112111122122121222221122211212222211122112121111111111111111111", "positions_angstrom": [[1.367, 3.552, 9.216], [1.146, 4.94, 11.397], [6.947, 4.788, 9.731], [4.112, 4.948, 12.44], [2.68, 0.043, 7.421], [1.785, 3.06, 7.72], [7.221, 2.867, 6.105], [4.297, 9.866, 13.065], [8.866, 9.079, 11.121], [1.906, 1.447, 7.653], [6.329, 9.562, 11.515], [4.966, 8.845, 12.027], [5.672, 4.278, 8.808], [9.374, 10.432, 13.626], [5.218, 7.376, 12.593], [3.459, 10.0, 8.767], [2.98, 3.145, 14.197], [0.466, 3.497, 6.794], [2.461, 7.602, 8.746], [9.987, 1.456, 16.311], [6.526, 1.433, 5.703], [0.184, 6.0, 12.171], [8.234, 2.994, 7.457], [7.647, 10.036, 10.706], [9.153, 5.465, 6.727], [5.501, 5.819, 12.329], [8.548, 2.563, 11.329], [6.089, 9.77, 6.937], [8.107, 1.056, 10.926], [6.415, 5.113, 15.068], [8.081, 5.749, 9.045], [-0.073, 8.764, 10.959], [10.211, 2.697, 11.208], [5.876, 3.805, 6.318], [1.549, 0.601, 14.005], [0.093, 7.183, 11.056], [6.203, 5.627, 10.895], [1.148, 3.46, 10.838], [10.291, 7.312, 8.04], [7.688, 7.738, 7.515], [4.943, 3.433, 7.628], [10.038, 9.4, 17.835], [8.811, 6.591, 7.848], [9.366, 3.856, 6.574], [3.839, 0.305, 6.273], [3.82, 8.613, 10.884], [5.399, 0.698, 6.67], [2.555, 2.849, 11.575], [6.325, 3.477, 14.983], [6.548, 5.423, 13.482], [0.569, 8.774, 14.777], [1.426, 7.343, 14.736], [6.482, 2.519, 13.642], [5.242, 8.067, 8.727], [7.789, 3.548, 10.313], [8.609, 0.603, 16.019], [3.756, 8.474, 9.299], [8.5, 3.417, 5.185], [6.584, 8.789, 8.105], [5.102, 2.599, 12.73], [9.319, 5.411, 12.671], [1.533, 9.385, 7.124], [3.312, 3.668, 7.418], [7.314, 9.8, 9.154], [6.591, 0.978, 14.145], [0.505, 9.265, 9.517], [5.182, 1.82, 7.86], [0.414, 10.02, 13.655], [7.856, 2.809, 12.803], [3.653, 3.415, 12.76], [1.046, 8.33, 8.303], [0.799, 9.484, 12.145], [8.007, 9.75, 22.004], [4.509, 0.685, 23.532], [6.186, 6.685, 17.994], [2.314, 1.752, 15.513], [1.088, 6.978, 19.273], [6.734, 7.811, 16.211], [8.117, 9.529, 19.882], [4.652, 9.472, 19.633], [9.775, 2.968, 19.44], [9.754, 5.618, 21.723], [1.003, 4.498, 22.008], [2.757, 0.362, 21.72], [2.755, 5.609, 21.714], [6.423, 9.176, 14.709], [9.757, 0.367, 21.712], [7.613, 5.707, 15.998], [0.985, 5.451, 17.929], [6.257, 7.085, 23.105], [1.005, 0.684, 23.533], [1.119, 6.554, 13.398], [4.331, 0.2, 17.796], [1.002, 3.126, 23.482], [4.825, 8.642, 16.733], [5.22, 6.135, 15.591], [4.502, 3.127, 23.486], [7.944, 5.473, 18.25], [2.755, 3.083, 21.526], [7.947, 1.721, 19.699], [6.122, 2.693, 19.406], [8.004, 5.937, 23.539], [7.108, 9.05, 17.732], [0.985, 4.226, 19.834], [4.069, 0.588, 15.618], [9.741, 4.423, 17.926], [9.756, 8.34, 21.526], [6.256, 8.338, 21.522], [6.32, 8.127, 19.467], [9.757, 7.088, 23.111], [4.506, 5.936, 23.528], [4.6, 6.94, 19.87], [9.757, 3.091, 21.525], [8.073, 4.224, 19.872], [2.757, 7.082, 23.101], [2.756, 8.335, 21.517], [9.758, 1.834, 23.106], [6.258, 0.366, 21.715], [6.257, 1.832, 23.11], [2.668, 2.856, 19.218], [3.316, 6.467, 17.781], [8.007, 0.684, 23.532], [1.006, 9.749, 22.004], [2.756, 1.832, 23.11], [9.75, 8.098, 19.465], [2.982, 1.668, 17.488], [8.006, 8.379, 23.478], [2.899, 8.04, 19.424], [4.505, 8.377, 23.476], [8.008, 3.126, 23.48], [4.506, 4.494, 22.007], [6.257, 5.613, 21.716], [8.007, 4.501, 22.01], [2.582, 9.532, 18.048], [2.248, 4.034, 17.592], [8.01, 6.906, 19.775], [1.008, 8.378, 23.477], [4.508, 9.748, 22.004], [6.142, 4.266, 18.124], [8.018, 0.334, 18.21], [1.008, 5.936, 23.534], [9.424, 1.853, 17.778], [6.251, 3.087, 21.529], [0.931, 9.45, 19.927], [2.718, 0.521, 11.768], [5.169, 10.39, 14.476], [2.965, 7.55, 14.935], [0.841, 0.586, 16.621], [9.964, 8.126, 16.455], [4.375, 1.661, 19.484], [3.94, 7.197, 16.281], [0.747, 6.778, 16.136], [8.016, 10.078, 14.674], [9.35, 6.989, 17.716], [0.988, 1.595, 19.291], [9.822, 4.09, 14.218], [4.793, 5.579, 18.662], [4.306, 4.25, 19.794], [8.559, 8.466, 15.495], [6.226, 1.133, 17.855], [1.055, 10.467, 18.384], [0.181, 2.606, 15.441]]}, "run_times": ["melt and quench of 2 cells with the learned potential PET-MAD, 64 runs (162 atoms): 2,179 to 6,500 s each on 4 vCPUs (AMD EPYC, Intel Xeon).", "r²SCAN relaxation, 127 runs (162 atoms): 92 to 948 s each on 16 vCPUs (AMD EPYC, Intel Xeon).", "HSE06 single point, 4 runs (162 atoms): 328 to 1,134 s each on 16 vCPUs (AMD EPYC, Intel Xeon)."]}